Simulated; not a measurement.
{"formula": "Na2CdGe2Se6", "space_group": "Cc", "property": "relaxed structure and ground state", "method": {"name": "PBE+D3", "program": "dft", "in_general": "The crystal is relaxed with density functional theory in a plane-wave PAW code, using PBE+D3, with spin. That is PBE, a GGA functional, with the D3(BJ) correction for dispersion forces. DFT starts from a learned potential's guess (PET-MAD or PET-OMat) where that lies near the starting structure, and from the starting structure too where the guess goes far. A few collinear magnetic orders are tried wherever a moment survives, and the relaxation keeps the starting symmetry unless such an order lowers it. All this is at 0 K, for perfectly ordered crystals, without zero-point energy, spin–orbit coupling or a Hubbard U."}, "values": {"volume_Å3_per_atom": 26.83, "density_g_per_cm3": 4.37, "formation_energy_eV_per_atom": -0.584, "band_gap_eV": 1.41, "least_direct_gap_eV": 1.41, "magnetic_order": "none"}, "structure": {"cell": {"a": 7.489, "b": 13.216, "c": 12.059, "beta": 98.42}, "sites": [["Na", "4a", 0, 0.0029, 0], ["Na", "4a", 0.1071, 0.3005, 0.6348], ["Cd", "4a", 0.1679, 0.2524, 0.2959], ["Ge", "4a", 0.0516, 0.3595, 0.0138], ["Ge", "4a", 0.3571, 0.0225, 0.7651], ["Se", "4a", 0.0825, 0.0597, 0.2735], ["Se", "4a", 0.1329, 0.4332, 0.8451], ["Se", "4a", 0.3209, 0.3478, 0.1394], ["Se", "4a", 0.3378, 0.1886, 0.8245], ["Se", "4a", 0.3774, 0.2887, 0.4884], ["Se", "4a", 0.3888, 0.0045, 0.0703]], "relaxed_in": "PBE+D3", "starting_structure": "a measured one from the Crystallography Open Database", "before_relaxation": {"space_group": "Cc", "cell": {"a": 7.589, "b": 13.182, "c": 12.069, "beta": 98.83}, "sites": [["Na", "4a", 0, 0.0066, 0], ["Na", "4a", 0.1046, 0.2986, 0.6273], ["Cd", "4a", 0.1699, 0.2499, 0.2908], ["Ge", "4a", 0.0473, 0.3611, 0.0121], ["Ge", "4a", 0.3636, 0.0231, 0.764], ["Se", "4a", 0.0953, 0.0565, 0.2735], ["Se", "4a", 0.1267, 0.4323, 0.845], ["Se", "4a", 0.3107, 0.345, 0.1345], ["Se", "4a", 0.35, 0.1882, 0.82], ["Se", "4a", 0.3757, 0.2842, 0.4832], ["Se", "4a", 0.3901, 0.0022, 0.0713]]}}, "measured": ["Measured at an unlisted temperature: a = 7.589 Å, b = 13.182 Å, c = 12.069 Å and β = 98.83° (Li et al., Dalton Transactions, 2017; COD 7041836). The relaxed volume is 1.0% smaller. In the measured cell, the relaxed fractional coordinates put every atom within 0.10 Å of its measured place."], "notes_on_the_results": {"notes": ["Relaxed Na₂CdGe₂Se₆: space group Cc, 22 atoms in the primitive cell, 26.83 Å³ per atom, 4.37 g/cm³", "Neighbours: Na1 has 6 Se at 2.90 to 3.35 Å. Na2 has 5 Se at 2.88 to 3.09 Å. Cd has 4 Se (1 at 2.63, 1 at 2.65 and 2 at 2.66 Å) [CdSe₄ tetrahedron, angles 95 to 121°]. Ge1 and Ge2 have 4 Se at 2.32 to 2.45 Å [GeSe₄ tetrahedron, angles 97 to 117°]. Se1 and Se3 have 1 Ge at 2.34 Å, 1 Cd at 2.63 to 2.66 Å and 2 Na at 2.91 to 3.35 Å. Se2 and Se6 have 2 Ge at 2.41 to 2.45 Å (103 to 106° apart) and 2 Na at 2.91 to 3.22 Å. Se4 has 1 Ge at 2.32 Å, 1 Cd at 2.66 Å (Ge–Se–Cd 98°) and 1 Na at 3.04 Å. Se5 has 1 Ge at 2.35 Å, 1 Cd at 2.65 Å and 2 Na at 2.88 and 2.90 Å. The shortest Cd–Ge distance is 3.67 Å, Ge–Ge 3.80 Å and Na–Ge 3.87 Å.", "Formation energy: −0.584 eV per atom, from bcc Na (space group Im-3m), hcp Cd (space group P6_3/mmc), Ge (space group Fd-3m) and trigonal Se (space group P3_121).", "Magnetism: no moments survive from a start with parallel spins.", "Band gap (PBE+D3): 1.41 eV, direct, at Γ."]}, "run_times": {"this_calculation": ["The learned potential PET-MAD, first guess at the structure, which DFT may not use (22 atoms): 14 s on 4 vCPUs (AMD EPYC).", "PBE+D3 single point (22 atoms, 18 k-points, spin-polarised): 43 s on 4 vCPUs (AMD EPYC).", "PBE+D3 single point (22 atoms, 75 k-points): 23 s on 16 vCPUs (AMD EPYC).", "PBE+D3 relaxation (22 atoms, 18 k-points, 7 steps): 37 s on 16 vCPUs (AMD EPYC).", "PBE+D3 single point with band energies (22 atoms, 18 k-points, bands at 45 k-points): 27 s on 16 vCPUs (AMD EPYC).", "PBE+D3 single point with band energies (22 atoms, 18 k-points, bands at 5 k-points): 20 s on 4 vCPUs (AMD EPYC).", "s-dftd3, D3 dispersion energies at several volumes (22 atoms): 1 s on 4 vCPUs (AMD EPYC).", "Together these used 28 vCPU-minutes."]}}